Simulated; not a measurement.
{"series": "SiI* → I* + Si* on Mo(110)", "what_changes": "the layer that covers the face", "about": "These values are gathered from the members' own records, and the series may have further members that aren't given here. A pair of members is compared in the methods that have both. The methods disagree on it if two put it in opposite orders, each by more than any stated margin, and it's otherwise too close to tell if one is within that margin. Signs are counted likewise. A percentage is null where the mean size is within the margin. Agreement between methods doesn't show that they're right.", "quantities": [{"quantity": "the top above the reactants, in eV", "methods_and_checks": ["Plane-wave PAW DFT. rev-vdW-DF2 made the structures and vibrations, from starts that learned potentials proposed, and r²SCAN+rVV10, optB88-vdW and RPBE are single points on those structures. optB88-vdW is close kin to rev-vdW-DF2, so their agreement shows little. RPBE has no dispersion, so it binds large fragments too weakly, to the slab and to each other. A star marks what is adsorbed. Energies are electronic, with no zero-point energy unless they say so. PET-MAD ran with D3 dispersion. A covered cell keeps its whole layer, and no barrier to getting through that is counted. Against 15 barriers of small molecules on Ru, Rh, Ir and NiAl, derived from measurements (three are those of functionals that match molecular beams, one of them RPBE), the mean absolute error was 0.41 eV (46% of the mean size) in rev-vdW-DF2, 0.50 (55%) in r²SCAN+rVV10, 0.35 (39%) in optB88-vdW and 0.16 (18%) in RPBE. On average rev-vdW-DF2 put the 7 from the gas 0.56 eV (77%) too low, the 5 splittings on the surface 0.29 eV (31%) too low and the 3 recombinations 0.28 eV (22%) too high. In rev-vdW-DF2, 29 differences between them of over 0.2 eV (0.87 on average) were 58% off, and 86% had the right sign. So rev-vdW-DF2 missed our pass mark (0.2 eV and 25%, with differences under 50% off and 85% right in sign). RPBE met it. Trends between faces are barely tested. No measured case had a halogen, a precursor or a large ligand, or was on Mo or a silicide. That check is of clean faces. Among spectators only two values were checked, water's binding among O on Ru and CO's barrier to burning among O on Rh (with 0.44 of a layer, against the measured 0.5), and the mean absolute error was 0.18 eV (20% of the mean size) in rev-vdW-DF2, 0.33 (37%) in r²SCAN+rVV10, 0.18 (21%) in optB88-vdW and 0.27 (30%) in RPBE. These are too few for a pass."], "members": [{"member": "none", "note": "The saddle's mode hardly changes the reacting Si–I distance, so it's mainly another motion, such as a turn, a slide or an approach to the slab.", "rev-vdW-DF2": 0.13, "r²SCAN+rVV10": 0.15, "optB88-vdW": 0.14, "RPBE": 0.24}, {"member": "Si*, 19 in the cell, or 16.9 a nm²", "note": "Its own record lists doubts.", "rev-vdW-DF2": 0.41, "r²SCAN+rVV10": 0.43, "optB88-vdW": 0.46, "RPBE": 0.49}], "agreement": {"margin": 0.05, "all methods but RPBE": {"on_each_member's_sign": {"agree": 2, "disagree": 0}, "on_each_pair's_order": {"agree": 1, "disagree": 0}}, "all methods": {"on_each_member's_sign": {"agree": 2, "disagree": 0}, "on_each_pair's_order": {"agree": 1, "disagree": 0}}, "r²SCAN+rVV10 against rev-vdW-DF2": {"on_each_member's_sign": {"agree": 2, "disagree": 0}, "on_each_pair's_order": {"agree": 1, "disagree": 0}, "mean_difference": 0.02, "mean_absolute_difference_as_percent_of_the_mean_size": 7.4, "mean_absolute_difference_in_changes_between_members_as_percent_of_their_mean_size": 0.0}, "optB88-vdW against rev-vdW-DF2": {"on_each_member's_sign": {"agree": 2, "disagree": 0}, "on_each_pair's_order": {"agree": 1, "disagree": 0}, "mean_difference": 0.03, "mean_absolute_difference_as_percent_of_the_mean_size": 11.1, "mean_absolute_difference_in_changes_between_members_as_percent_of_their_mean_size": 14.3}, "RPBE against rev-vdW-DF2": {"on_each_member's_sign": {"agree": 2, "disagree": 0}, "on_each_pair's_order": {"agree": 1, "disagree": 0}, "mean_difference": 0.095, "mean_absolute_difference_as_percent_of_the_mean_size": 35.2, "mean_absolute_difference_in_changes_between_members_as_percent_of_their_mean_size": 10.7}}}]}